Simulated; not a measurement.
{"fragment": "NO", "formula": "NO", "covered_by": "acac*, 4 in the cell, or 2.3 a nm²", "abbreviations": {"acac": "acetylacetonate, C5H7O2"}, "face": "Mo(110)", "about": "Part of a network of reactions for the thermal atomic layer deposition of Mo on itself. The slab was cut from the crystal at rev-vdW-DF2's lattice (a = 3.149 Å), and is 6.7 Å thick, with its lowest 50% of atoms held. In rev-vdW-DF2's tests of this slab with Cl, CO and an adatom, a finer k-mesh than the energies' moved an energy of adsorption by up to 0.03 eV (1.5%), a wider cell (where the site was the same) by 0.02 eV (0.8%), and more held layers by 0.02 eV (0.9%), where the percentages are of those energies' mean size. ", "method": "Plane-wave PAW DFT in our DFT code. rev-vdW-DF2 made the structures and vibrations, from starts that learned potentials proposed, and r²SCAN+rVV10, optB88-vdW and RPBE are single points on those structures. optB88-vdW is close kin to rev-vdW-DF2, so their agreement shows little. RPBE has no dispersion, so it binds large fragments too weakly, to the slab and to each other. A star marks what is adsorbed. Energies are electronic, with no zero-point energy unless they say so. PET-MAD ran with D3 dispersion. The slab is Mo100, with its lowest 50 atoms held, in a cell of 1.75 nm² by 25 Å, with a dipole correction. Its k-mesh is 2×2 shifted for structures and 3×3 for energies, which are extrapolated from a Gaussian smearing of 0.2 eV. Each energy had a search for lower electronic states. rev-vdW-DF2's also tested for a magnet, and the other methods have spin only where it found one. In a bond or a structure the slab's atoms are marked (s) and the layer's (l), and z is from the slab's highest atom under the layer alone. Atoms count as bonded within 1.22 times the sum of their covalent radii plus 0.1 Å, and hollows of different stacking aren't told apart. Wavenumbers are with the slab held still, so by the reduced mass the stretch of a bond to one of its atoms is too low, by up to about half where that atom is much the lighter. The layer is held still too, so the stretch of a heavy atom's bond to one of its light atoms can be several times too low. The layer's copies are spectators, and whatever the equation names is added to them. Every structure has that same count, which stay whole on the slab but are arranged anew, and its energy is taken against the layer alone, as its own search arranged it, which needn't be the lowest way. What is added can squeeze the spectators into the rest of a small cell, which can cost more than on a wide face at this coverage. Only a metal atom that is added, bare or in a complex, may bond to spectators, and not if one of its ligands is their like. Any other bond to one counts as another species, and so as another step. Whether such a layer would form, or last at a process's temperature, isn't tested here.", "the_layer_alone_in_rev-vdW-DF2": {"copies_by_their_bonds": {"C to 1 Mo (×2); C to 2 Mo; O to 2 Mo (×2)": 3, "C to 2 Mo (×3); O to 2 Mo; O to 3 Mo": 1}}, "known_errors": ["Against 9 binding energies of H, O and small molecules on Ru, Rh and Ir, derived from measurements, the mean absolute error was 0.33 eV (29% of the mean size) in rev-vdW-DF2, 0.49 (43%) in r²SCAN+rVV10, 0.33 (29%) in optB88-vdW and 0.29 (25%) in RPBE. In rev-vdW-DF2, all of them were too strong. RPBE's error is mostly that of NH₃ and two alkanes, which it binds too weakly or not at all. In rev-vdW-DF2, 7 differences between them of over 0.2 eV (0.61 on average) were 25% off, and 100% had the right sign. So rev-vdW-DF2 missed our pass mark (0.2 eV and 25%, with differences under 50% off and 85% right in sign). Trends between faces are barely tested. No measured case had a halogen, a precursor or a large ligand, or was on Mo or a compound.", "That check is of clean faces. Among spectators only two values were checked, water's binding among O on Ru and CO's barrier to burning among O on Rh (with 0.44 of a layer, against the measured 0.5), and the mean absolute error was 0.18 eV (20% of the mean size) in rev-vdW-DF2, 0.33 (37%) in r²SCAN+rVV10, 0.18 (21%) in optB88-vdW and 0.27 (30%) in RPBE. These are too few for a pass.", "A lower arrangement may exist. A fragment that is no step's reactant has seldom had such a start.", "Of 161 random states and tops on covered faces, a search twice as long from another seed found one lower by over 0.1 eV for 29 (18%), by 1.12 eV at most, and only a higher one for 25. It found one for 1 of the 2 that had none.", "In 14 random cases with no spin in the narrower cells, VASP's r²SCAN+rVV10 gave the saddles' heights over their two ends within 0.008 eV of this program's on average (1.0% of their mean size), and 0.04 eV at worst."], "search": "The learned potential PET-MAD relaxed 73 starts, and then 32 changes to the lowest. Some were set aside, as it broke up (3 starts). Another learned potential relaxed the lowest again. DFT relaxed 4 of the proposed structures.", "reaction": "NO(g) → NO*", "its_energy_eV": {"covered": {"rev-vdW-DF2": -3.63, "r²SCAN+rVV10": -3.79, "optB88-vdW": -3.58, "RPBE": -2.57, "range": "1.22 eV, 36% of their mean size (0.21 eV without RPBE)", "signs": "agree"}, "clean": {"rev-vdW-DF2": -3.82, "r²SCAN+rVV10": -3.96, "optB88-vdW": -3.8, "RPBE": -2.97}}, "rise_from_the_clean_face_eV": {"rev-vdW-DF2": 0.19, "r²SCAN+rVV10": 0.17, "optB88-vdW": 0.22, "RPBE": 0.4, "range": "0.23 eV, 94% of their mean size (0.05 eV without RPBE)", "signs": "agree"}, "in_rev-vdW-DF2": {"bonded": "N to 3 Mo; O to 2 Mo", "bonded_on_the_clean_face": "N to 3 Mo; O to 2 Mo", "bonds_to_the_slab_Å": {"N1–Mo(s)": [1.95, 2.1, 2.22], "O2–Mo(s)": [2.09, 2.24]}, "own_bonds_Å": {"N1–O2": 1.46}, "bader_charge_e": -1.42, "bader_charges_e": {"N1": -0.72, "O2": -0.69}, "work_function_eV": {"the_layer_alone": 3.74, "with_it": 3.79}, "wavenumbers_cm-1": "246 286 338 409 578 720", "to_the_nearest_spectators_Å": ["N1–H(l) 2.51", "N1–C(l) 2.85", "O2–C(l) 3.35"], "structure_Å": "N1 0.00 0.00 1.12; O2 0.37 -1.33 1.59; Mo(s) 1.07 1.02 -0.15; Mo(s) -0.76 -1.67 -0.13; Mo(s) -1.63 0.90 0.15; Mo(s) 1.96 -1.75 0.06; H(l) 1.70 0.45 2.92; C(l) -2.63 0.52 2.10; C(l) -0.50 -4.21 3.05"}, "notes": ["Some of the clean face's values are from a cell of another width."], "run_times": ["a search for a fragment's layers with the learned potential PET-MAD (212 atoms): 4,289 s on 16 vCPUs (AMD EPYC).", "anneals by molecular dynamics, and relaxations with a learned potential, and not DFT (156 atoms): 136 s on one shared H100.", "relaxations with a learned potential, and not DFT, 2 runs (156 to 158 atoms): 1 to 3 s each on one shared H100.", "rev-vdW-DF2 relaxation of a slab in our DFT code, 9 runs (156 to 158 atoms): 375 to 1,424 s each on 16 vCPUs (AMD EPYC, Intel Xeon).", "a run of our DFT code that needed more memory, 3 runs (156 to 158 atoms): 304 to 352 s each on 16 vCPUs (AMD EPYC).", "rev-vdW-DF2 single point on a slab in our DFT code, with a search for lower electronic states, 3 runs (156 to 158 atoms): 256 to 485 s each on 32 vCPUs (AMD EPYC).", "a search for a fragment's poses with the learned potential PET-MAD (102 atoms): 141 s on 16 vCPUs (AMD EPYC).", "a search for a fragment's poses among spectators with the learned potential PET-MAD (158 atoms): 772 s on 16 vCPUs (AMD EPYC).", "r²SCAN+rVV10 single point on a slab in our DFT code, with a search for lower electronic states, 2 runs (156 to 158 atoms): 384 to 420 s each on 16 vCPUs (AMD EPYC).", "optB88-vdW single point on a slab in our DFT code, with a search for lower electronic states, 2 runs (156 to 158 atoms): 179 to 186 s each on 16 vCPUs (AMD EPYC, Intel Xeon).", "RPBE single point on a slab in our DFT code, with a search for lower electronic states, 2 runs (156 to 158 atoms): 120 to 149 s each on 16 vCPUs (AMD EPYC).", "rev-vdW-DF2 single point on a slab in our DFT code, with a search for lower electronic states (156 atoms): 78 s on 16 vCPUs (AMD EPYC).", "rev-vdW-DF2 force constants of an adsorbate by finite differences in our DFT code (158 atoms): 1,168 s on 16 vCPUs (Intel Xeon)."]}